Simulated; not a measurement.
{"formula": "Sc3Fe7Al2", "space_group": "R-3m", "property": "orbital make-up of the electronic states", "method": {"name": "r²SCAN, with Löwdin's projections of the states", "program": "our DFT code", "known_error": "In our tests on 61 crystals, our DFT code and VASP agreed within 0.05 eV on a centre and 1 point on a share nine times in ten, but another choice of orbitals often changes a share by 10 to 60% of itself, and typically moves a centre by 0.1 eV, or by 0.3 for an early metal's d and 0.7 for a metal's p."}, "notes": ["Our DFT code projects the states on free atoms' orbitals, made orthogonal by Löwdin's method, and our own script averages over energy, so counts and shares are approximate.", "A shell's centre is the mean energy of the middle 80% of its filled states, over all its element's atoms, and its marks are the means around their 10% and 90% points. Its count includes its share of the bonds, so a formally empty shell has one too.", "Energies are from the Fermi level, and states are counted down to −12 eV, or −17 for Sc 3d and Al 3p. A shell may have gaps between its marks, so its centre is a mean and needn't be a level. Weight in a distant band can pull a mark far out, and the centre too.", "Densities of states are of both spins, and are converged to about 5%, except beside narrow peaks and in dips. Those at the Fermi level are averaged over about 0.1 eV, so beside a steep edge they take in its tail.", "The rest of the states lies in shells that aren't named, such as most elements' outer s, or in no orbital, as between the atoms. Most metals' empty p shells aren't projected on, so their neighbours' counts and shares take in part of that weight.", "The d shell of Sc is wide enough to take in part of the neighbours' states, so its weight in the filled states and at the Fermi level can be too high.", "The remaining notes are on the crystal's structure and ground state.", "r²SCAN puts the magnetic metals Cr, Fe and Co too low in energy beside many of their compounds, so one that has been made can seem unstable, most of all where that element is among its competing phases.", "r²SCAN can give a metal moments that are too large, or that the real one lacks, and can choose the wrong order."], "structure": {"cell": {"a": 5.028, "c": 24.074}, "sites": [["Sc", "3a", 0, 0, 0], ["Sc", "6c", 0, 0, 0.1416], ["Fe", "3b", 0, 0, 0.5], ["Fe", "18h", 0.1664, 0.8336, 0.2486], ["Al", "6c", 0, 0, 0.3329]], "relaxed_in": "r²SCAN", "starting_structure": "a guess, made by putting other elements into a known structure and scaling its cell"}, "values": {"filled_shells": {"Sc 3d": {"electrons_per_atom": 1.9, "centre_eV": -1.55, "lower_mark_eV": -4.0, "upper_mark_eV": -0.3}, "Fe 3d": {"electrons_per_atom": 6.8, "centre_eV": -2.2, "lower_mark_eV": -3.8, "upper_mark_eV": -0.6}, "Al 3p": {"electrons_per_atom": 2.6, "centre_eV": -3.2, "lower_mark_eV": -6.4, "upper_mark_eV": -0.6}}, "states_at_the_fermi_level_per_eV_per_atom": 0.57, "mean_states_per_eV_per_atom_in_ranges_from_the_fermi_level": {"−1.5 to 0 eV": 1.23, "−0.3 to 0 eV": 0.84, "0 to 0.3 eV": 0.41, "0 to 1.5 eV": 0.61}, "shares_at_the_fermi_level_percent": {"Fe 3d": 61, "Sc 3d": 14, "Al 3p": 9, "the rest": 16}, "states_at_the_fermi_level_per_eV_per_atom_of_its_element": {"Sc 3d": 0.33, "Fe 3d": 0.59, "Al 3p": 0.31}}, "ground_state": {"method": "r²SCAN", "program": "our DFT code", "energy_above_hull_meV_per_atom": 25, "magnetic_order": "ferrimagnetic"}, "notes_on_the_results": {"notes": ["Within 1.5 eV of the Fermi level the density of states, per eV and atom and averaged over about 0.1 eV, is highest (1.81) at −0.85 eV. Within 1.5 eV of the Fermi level it is lowest (0.35) at +0.30 eV."]}, "run_times": {"this_property": ["Our DFT code, r²SCAN single point with density of states (12 atoms, 8×8×8 k-mesh, 15×15×15 k-mesh for the density of states, spin-polarised): 2.0 min on 16 vCPUs (Intel Xeon)."]}}